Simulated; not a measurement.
{"formula": "MgCd3S4", "space_group": "P-43m", "property": "point defect", "of": {"defect": "Mg on Cd's site"}, "method": {"name": "r²SCAN+rVV10 supercell at one k-point, searched from several starting structures in PBEsol, corrected for its size, and set against HSE06's band edges", "program": "VASP 6.6.1, with our DFT code for the band edges and the permittivity, and pydefect 0.10.1 for the correction", "known_error": "This sort of defect wasn't checked systematically, but donors' levels deeper than 0.1 eV were 0.4 eV from measured ones on average, and anion vacancies' 0.6 eV; formation energies were 0.5 eV off for Schottky and Frenkel pairs, nearly all in halides, and a like calculation of neutral oxygen vacancies was 0.8 eV off."}, "notes": ["Charges from +2 to −2 were calculated, in a supercell of 48 atoms whose images lie 10.0 Å apart. There, at one mean-value k-point, away from Γ, VASP relaxed 16 defect structures with PBEsol, and then, with r²SCAN+rVV10, the best at each charge that the defect held. A relaxation stops, often at its first step in the second functional, once it is predicted to gain under 4 meV more in the first or 8 meV in the second, and that gain is counted. One that runs out of steps may have up to 50 meV left. The size correction (after Kumagai and Oba) uses a static permittivity of 8.1.", "An electron that might trap itself beside it wasn't sought. Only the nearest neighbours are listed, so longer bonds may be left out. HSE06 often makes so wide a gap too narrow, by a few tenths of an eV or, in the widest, by over 2 eV, so levels may lie further from one edge or both than is given, and one just inside the true gap may be missed. The edges' error also passes into the formation energies of charged states, and of those with a shallow or localised carrier.", "The remaining notes are on the crystal's structure and ground state.", "The gap in r²SCAN+rVV10 is typically 20 to 30% too narrow, by our tests."], "values": {"host_band_gap_eV": 2.7, "stable_charges": [0], "transition_levels": [], "formation_energy_with_fermi_level_at_valence_band_top_eV": {"+2": 0.67, "0": 0.07}, "formation_energy_with_fermi_level_in_mid_gap_eV": 0.07, "growth_for_these_energies": {"favours_the_defect": "most", "chemical_potentials_from_elements_at_0_K_eV": {"Mg": -1.83, "Cd": 0.0}, "in_equilibrium_with": ["the phases into which the crystal would decompose, in its place", "solid CdS from the Materials Project", "solid MgS from the Materials Project"]}}, "structure": {"cell": {"a": 5.798}, "sites": [["Mg", "1a", 0, 0, 0], ["Cd", "3c", 0, 0.5, 0.5], ["S", "4e", 0.2435, 0.2435, 0.2435]], "relaxed_in": "r²SCAN+rVV10", "starting_structure": "a calculated one from the Alexandria database"}, "ground_state": {"method": "r²SCAN+rVV10", "program": "our DFT code", "energy_above_hull_meV_per_atom": 17, "magnetic_order": "none"}, "notes_on_the_results": {"notes": ["Aligned by the mean electrostatic potential, HSE06's valence-band top lies 0.38 eV below r²SCAN+rVV10's, and its conduction-band bottom 0.22 eV above r²SCAN+rVV10's, whose gap is 2.09 eV with the supercell's settings. Unless it is said below, a deep level stays put while those edges move, so its depth changes by that edge's shift.", "The defect is neutral at every Fermi level, with no level in the gap. No positive state was found to be stable in the gap (though the crossing (+2/0) lies only 0.30 eV inside the valence band).", "At a charge of 0, it has 4 S at 2.46 Å, where Cd had 4 S at 2.53 Å.", "At a charge of +2 it or the atoms near it can rearrange, but the best such structure that was found misses being stable by 0.60 eV where it comes nearest: it has 4 S at 2.35 to 2.49 Å, where Cd had 4 S at 2.53 Å, and lies 0.5 Å off the site, and 2 S atoms have moved 1.0 Å off their sites, and two S have formed a bond of 2.13 Å.", "These energies put the crystal 17 meV per atom above its competing phases of other formulas, which is within the functional's error, so it is taken as level with them, which narrows the chemical potentials' range or fixes them."]}, "run_times": {"this_property": ["Our DFT code, r²SCAN single point, 2 runs (8 atoms): 6 s (54 k-points) and 8 s (256 k-points) on 4 vCPUs (AMD EPYC).", "Our DFT code, r²SCAN single point with band energies, 3 runs (8 atoms): from 7 s (54 k-points, bands at 2 k-points) to 9 s (54 k-points, bands at 19 k-points) on 4 vCPUs (AMD EPYC), summing to 24 s.", "Our DFT code, HSE06 single point (8 atoms, 54 k-points): 14 s on 16 vCPUs (AMD EPYC).", "Our DFT code, r²SCAN DFPT Γ-point phonons, permittivity and Born charges with their ground state (8 atoms, 5×5×5 k-mesh, further k-points of its own for the field's response): 25 s on 16 vCPUs (AMD EPYC).", "pydefect, finite-size charge corrections, 17 runs: 2 to 3 s each on 4 vCPUs (AMD EPYC), summing to 37 s.", "Its runs, timed or not, include those on the perfect crystal, and any on an element, but not those behind its hull of competing phases."]}}